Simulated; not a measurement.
{"formula": "C10H8Dy2N4O14S", "space_group": "C2/c", "property": "refractive index and optical absorption", "method": {"name": "r²SCAN+rVV10 by independent particles, moved to HSE06's gap, without excitons, local fields, phonons or spin–orbit coupling", "program": "our DFT code", "known_error": "We have no test with 4f electrons held in the core, and in our tests on 54 other crystals with direct gaps over 1.2 eV, it missed the refractive index measured below the gap by 3% on average."}, "notes": ["Local fields would lower the index and the absorption most for light polarised perpendicular to its layers. In our tests on four layered semiconductors, that index less the one within the layers was 0.2 to 0.6 too high, so a large birefringence may be half the real one, and a small one many times too small or of the wrong sign. The 4f electrons of Dy are held in the core, so every transition from or to them is missing, and the real crystal can absorb light below these onsets.", "Coordinates of k are in the reciprocal axes of the conventional cell.", "The remaining notes are on the crystal's structure and ground state.", "Dy is calculated as trivalent, with its 4f electrons held in the core, so their moment and levels are left out. Its PAW file is pslibrary's, regenerated with an added f projector that was set by agreement with VASP.", "The gap in r²SCAN+rVV10 is usually too narrow, but the 4f levels that are left out, above all Pr's and Tb's, can really lie inside a wide gap, and make the real one narrower still."], "structure": {"cell": {"a": 20.935, "b": 6.584, "c": 12.869, "beta": 108.91}, "sites": [["Dy", "8f", 0.1474, 0.0662, 0.2858], ["C", "8f", 0.0823, 0.4764, 0.0876], ["C", "8f", 0.1261, 0.3894, 0.9596], ["C", "8f", 0.1322, 0.2323, 0.0337], ["C", "8f", 0.1543, 0.4241, 0.8696], ["C", "8f", 0.1646, 0.0318, 0.0446], ["O", "8f", 0.0413, 0.1101, 0.6999], ["O", "8f", 0.0493, 0.1426, 0.333], ["O", "8f", 0.1599, 0.3958, 0.3424], ["O", "8f", 0.173, 0.2744, 0.8255], ["O", "8f", 0.169, 0.0627, 0.633], ["O", "8f", 0.186, 0.041, 0.4728], ["O", "8f", 0.2385, 0.4012, 0.6809], ["N", "8f", 0.0939, 0.4591, 0.4961], ["N", "8f", 0.1054, 0.2897, 0.1134], ["H", "8f", 0.058, 0.4297, 0.6327], ["H", "8f", 0.0795, 0.3244, 0.4563], ["H", "8f", 0.2203, 0.4089, 0.7416], ["H", "8f", 0.2154, 0.2785, 0.6426], ["S", "4e", 0, 0.013, 0.25]], "relaxed_in": "r²SCAN+rVV10", "starting_structure": "a measured one from the Crystallography Open Database"}, "values": {"refractive_index_at_long_wavelengths": 1.72, "electronic_permittivity": 2.96, "refractive_index_at_589_nm": 1.75, "refractive_index_at_589_nm_by_polarisation": {"at 35° from a": 1.57, "along b": 1.82, "at 16° from c": 1.86}, "birefringence_at_long_wavelengths": 0.267, "birefringence_at_589_nm": 0.296, "abbe_number": 29, "onset_of_direct_absorption_at_1_per_μm_eV": 4.56, "onset_above_band_gap_eV": 0.04, "onset_of_direct_absorption_at_10_per_μm_eV": 4.67, "direct_absorption_at_589_nm_per_μm": 0, "efficiency_of_an_ideal_solar_cell_0.5_μm_thick_by_direct_absorption_percent": 0.0}, "ground_state": {"method": "r²SCAN+rVV10", "program": "our DFT code", "energy_above_hull_meV_per_atom": 103, "magnetic_order_without_4f_moments": "none"}, "notes_on_the_results": {"notes": ["Every transition is moved up by 0.87 eV, which makes the least direct gap 4.52 eV, as in HSE06. That is also its band gap.", "The transition across r²SCAN+rVV10's least direct gap, at the zone-boundary point k = (1, 0, 0), is forbidden or nearly so: its Kane energy 2|p|²/m is under 0.01 eV. The first transition at that point whose mean Kane energy is 1 eV or more lies 0.15 eV higher.", "Some polarisation reaches 1 per μm at 4.53 eV, and at 5.29 eV all of them do, a spread of 0.75 eV. The first polarisation lies at 7° from c and the last nearly perpendicular to the bc plane, 78° apart.", "Up to 12 eV, the mean ε₂, smoothed by 0.1 eV, has 5 peaks, of which the lowest in energy and the most prominent are 3.0 at 4.9 eV, 3.2 at 6.2 eV, 1.3 at 7.8 eV and 2.4 at 10.6 eV.", "The onsets share the error of HSE06's gap. In our tests on crystals other than halides to which it gave 4 to 6 eV, HSE06 missed 14 measured band gaps by 0.4 eV on average, nearly always too narrow, and 28 edges of absorption by as much, either way."]}, "run_times": {"this_property": ["Our DFT code, HSE06 single point with band energies (78 atoms, 9 k-points, bands at 5 k-points): 6.1 min on 32 vCPUs (AMD EPYC).", "Our DFT code, r²SCAN+rVV10 single point with independent-particle optics (78 atoms, 24 k-points, 12-point k-mesh for the optics, 397 bands, k·p interpolation between the k-points): 75 s on 16 vCPUs (AMD EPYC).", "Our DFT code, r²SCAN+rVV10 single point with independent-particle optics (78 atoms, 24 k-points, 1 k-point for the optics, 141 empty bands): 55 s on 16 vCPUs (AMD EPYC).", "Together these used 3.8 vCPU-hours."]}}